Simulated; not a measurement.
{"series": "The ions of MoOₙF, in the gas", "what_changes": "the number of O ligands, n", "about": "These values are gathered from the members' own records, and the series may have further members that aren't given here. A pair of members is compared in the methods that have both. The methods disagree on it if two put it in opposite orders, each by more than any stated margin, and it's otherwise too close to tell if one is within that margin. Signs are counted likewise. A percentage is null where the mean size is within the margin. Agreement between methods doesn't show that they're right.", "quantities": [{"quantity": "the vertical ionisation energy, in eV", "methods_and_checks": ["Single points in PySCF, in a triple-zeta basis with diffuse functions (quadruple zeta for CCSD(T)), on ωB97X-D3(BJ) structures, with a shared spin–orbit shift and, unless the value is vertical, zero-point energy. A member may never have been made. The check that follows covers only the members that are marked as within it. On 24 measured vertical ionisation energies of transition metals' compounds (d⁰ and d¹⁰ halides and oxides, metallocenes and two carbonyls), ωB97M-V is off by a mean of 0.22 eV (2.3%), which passes the limit of 5% that was set beforehand, as do its trends."], "members": [{"member": "MoF", "ωB97M-V": 7.91, "PBE0-D3(BJ)": 8.11, "r²SCAN-D4": 8.31, "B2GP-PLYP-D3(BJ)": 7.95, "CCSD(T)": 8.05}, {"member": "MoOF", "ωB97M-V": 8.54, "PBE0-D3(BJ)": 8.68, "r²SCAN-D4": 8.73, "B2GP-PLYP-D3(BJ)": 8.52, "CCSD(T)": 8.61}, {"member": "MoO2F", "ωB97M-V": 9.93, "PBE0-D3(BJ)": 9.93, "r²SCAN-D4": 9.75, "B2GP-PLYP-D3(BJ)": 9.48, "CCSD(T)": 9.71}], "agreement": {"margin": 0.05, "all methods": {"on_each_member's_sign": {"agree": 3, "disagree": 0}, "on_each_pair's_order": {"agree": 3, "disagree": 0}}, "PBE0-D3(BJ) against ωB97M-V": {"on_each_member's_sign": {"agree": 3, "disagree": 0}, "on_each_pair's_order": {"agree": 3, "disagree": 0}, "mean_difference": 0.113, "mean_absolute_difference_as_percent_of_the_mean_size": 1.3, "mean_absolute_difference_in_changes_between_members_as_percent_of_their_mean_size": 9.9}, "r²SCAN-D4 against ωB97M-V": {"on_each_member's_sign": {"agree": 3, "disagree": 0}, "on_each_pair's_order": {"agree": 3, "disagree": 0}, "mean_difference": 0.137, "mean_absolute_difference_as_percent_of_the_mean_size": 2.9, "mean_absolute_difference_in_changes_between_members_as_percent_of_their_mean_size": 28.7}, "B2GP-PLYP-D3(BJ) against ωB97M-V": {"on_each_member's_sign": {"agree": 3, "disagree": 0}, "on_each_pair's_order": {"agree": 3, "disagree": 0}, "mean_difference": -0.143, "mean_absolute_difference_as_percent_of_the_mean_size": 1.9, "mean_absolute_difference_in_changes_between_members_as_percent_of_their_mean_size": 24.3}, "CCSD(T) against ωB97M-V": {"on_each_member's_sign": {"agree": 3, "disagree": 0}, "on_each_pair's_order": {"agree": 3, "disagree": 0}, "mean_difference": -0.00333, "mean_absolute_difference_as_percent_of_the_mean_size": 1.6, "mean_absolute_difference_in_changes_between_members_as_percent_of_their_mean_size": 17.8}}}, {"quantity": "the adiabatic ionisation energy, in eV", "methods_and_checks": ["Single points in PySCF, in a triple-zeta basis with diffuse functions (quadruple zeta for CCSD(T)), on ωB97X-D3(BJ) structures, with a shared spin–orbit shift and, unless the value is vertical, zero-point energy. A member may never have been made. Each ion has the lowest form that any start reached. Other isomers weren't searched for, and may lie lower. The check that follows covers only the members that are marked as within it. On 23 measured adiabatic ionisation energies of transition metals' compounds (small oxides, carbonyls, Cp compounds and three monofluorides), ωB97M-V is off by a mean of 0.22 eV (2.9%), which passes the limit of 5% that was set beforehand, as do its trends."], "members": [{"member": "MoF", "ωB97M-V": 7.86, "PBE0-D3(BJ)": 8.05, "r²SCAN-D4": 8.26, "B2GP-PLYP-D3(BJ)": 7.9, "CCSD(T)": 8.01}, {"member": "MoOF", "ωB97M-V": 8.39, "PBE0-D3(BJ)": 8.53, "r²SCAN-D4": 8.61, "B2GP-PLYP-D3(BJ)": 8.42, "CCSD(T)": 8.54}, {"member": "MoO2F", "ωB97M-V": 9.64, "PBE0-D3(BJ)": 9.6, "r²SCAN-D4": 9.47, "B2GP-PLYP-D3(BJ)": 9.3, "CCSD(T)": 9.51}], "agreement": {"margin": 0.05, "all methods": {"on_each_member's_sign": {"agree": 3, "disagree": 0}, "on_each_pair's_order": {"agree": 3, "disagree": 0}}, "PBE0-D3(BJ) against ωB97M-V": {"on_each_member's_sign": {"agree": 3, "disagree": 0}, "on_each_pair's_order": {"agree": 3, "disagree": 0}, "mean_difference": 0.0967, "mean_absolute_difference_as_percent_of_the_mean_size": 1.4, "mean_absolute_difference_in_changes_between_members_as_percent_of_their_mean_size": 12.9}, "r²SCAN-D4 against ωB97M-V": {"on_each_member's_sign": {"agree": 3, "disagree": 0}, "on_each_pair's_order": {"agree": 3, "disagree": 0}, "mean_difference": 0.15, "mean_absolute_difference_as_percent_of_the_mean_size": 3.1, "mean_absolute_difference_in_changes_between_members_as_percent_of_their_mean_size": 32.0}, "B2GP-PLYP-D3(BJ) against ωB97M-V": {"on_each_member's_sign": {"agree": 3, "disagree": 0}, "on_each_pair's_order": {"agree": 3, "disagree": 0}, "mean_difference": -0.09, "mean_absolute_difference_as_percent_of_the_mean_size": 1.6, "mean_absolute_difference_in_changes_between_members_as_percent_of_their_mean_size": 21.3}, "CCSD(T) against ωB97M-V": {"on_each_member's_sign": {"agree": 3, "disagree": 0}, "on_each_pair's_order": {"agree": 3, "disagree": 0}, "mean_difference": 0.0567, "mean_absolute_difference_as_percent_of_the_mean_size": 1.7, "mean_absolute_difference_in_changes_between_members_as_percent_of_their_mean_size": 15.7}}}, {"quantity": "the adiabatic electron affinity, in eV", "methods_and_checks": ["Single points in PySCF, in a triple-zeta basis with diffuse functions (quadruple zeta for CCSD(T)), on ωB97X-D3(BJ) structures, with a shared spin–orbit shift and, unless the value is vertical, zero-point energy. A member may never have been made. Each ion has the lowest form that any start reached. Other isomers weren't searched for, and may lie lower. The check that follows covers only the members that are marked as within it. On 36 measured adiabatic electron affinities of transition metals' compounds (mostly oxides and carbonyls, with only two halides), ωB97M-V is off by a mean of 0.20 eV (9.8%), which passes the limit of 12% that was set beforehand, as do its trends."], "members": [{"member": "MoF", "note": "The methods disagree on the spin of MoF⁻: the septet is lower in r²SCAN-D4, by up to 0.07 eV. The relaxed MoF⁻ is taken as the quintet in every method.", "ωB97M-V": 0.88, "PBE0-D3(BJ)": 0.65, "r²SCAN-D4": 0.61, "B2GP-PLYP-D3(BJ)": 0.79, "CCSD(T)": 0.94}, {"member": "MoOF", "ωB97M-V": 1.38, "PBE0-D3(BJ)": 1.13, "r²SCAN-D4": 1.09, "B2GP-PLYP-D3(BJ)": 1.29, "CCSD(T)": 1.36}, {"member": "MoO2F", "ωB97M-V": 2.33, "PBE0-D3(BJ)": 2.15, "r²SCAN-D4": 2.07, "B2GP-PLYP-D3(BJ)": 2.15, "CCSD(T)": 2.3}], "agreement": {"margin": 0.05, "all methods": {"on_each_member's_sign": {"agree": 3, "disagree": 0}, "on_each_pair's_order": {"agree": 3, "disagree": 0}}, "PBE0-D3(BJ) against ωB97M-V": {"on_each_member's_sign": {"agree": 3, "disagree": 0}, "on_each_pair's_order": {"agree": 3, "disagree": 0}, "mean_difference": -0.22, "mean_absolute_difference_as_percent_of_the_mean_size": 14.4, "mean_absolute_difference_in_changes_between_members_as_percent_of_their_mean_size": 4.8}, "r²SCAN-D4 against ωB97M-V": {"on_each_member's_sign": {"agree": 3, "disagree": 0}, "on_each_pair's_order": {"agree": 3, "disagree": 0}, "mean_difference": -0.273, "mean_absolute_difference_as_percent_of_the_mean_size": 17.9, "mean_absolute_difference_in_changes_between_members_as_percent_of_their_mean_size": 2.1}, "B2GP-PLYP-D3(BJ) against ωB97M-V": {"on_each_member's_sign": {"agree": 3, "disagree": 0}, "on_each_pair's_order": {"agree": 3, "disagree": 0}, "mean_difference": -0.12, "mean_absolute_difference_as_percent_of_the_mean_size": 7.8, "mean_absolute_difference_in_changes_between_members_as_percent_of_their_mean_size": 6.2}, "CCSD(T) against ωB97M-V": {"on_each_member's_sign": {"agree": 3, "disagree": 0}, "on_each_pair's_order": {"agree": 3, "disagree": 0}, "mean_difference": 0.00333, "mean_absolute_difference_as_percent_of_the_mean_size": 2.4, "mean_absolute_difference_in_changes_between_members_as_percent_of_their_mean_size": 6.2}}}, {"quantity": "the peak of the total cross section for ionisation by electrons, in Å²", "methods_and_checks": ["The binary-encounter-Bethe (BEB) model, on PySCF's Hartree–Fock orbitals with its threshold moved to DFT's ionisation energy, or on G₀W₀'s levels from ωB97X-D3(BJ). Both have core potentials beyond Ne. On 1 measured peak cross section of a transition metal's compound, BEB on Hartree–Fock's levels is off by 0.30 Å² (2.0%), but that is too few to judge."], "members": [{"member": "MoF", "BEB on Hartree–Fock's levels": 6.17, "BEB on G₀W₀'s levels": 7.57}, {"member": "MoOF", "BEB on Hartree–Fock's levels": 6.47, "BEB on G₀W₀'s levels": 7.71}, {"member": "MoO2F", "BEB on Hartree–Fock's levels": 7.11, "BEB on G₀W₀'s levels": 8.53}], "agreement": {"BEB on G₀W₀'s levels against BEB on Hartree–Fock's levels": {"on_each_member's_sign": {"agree": 3, "disagree": 0}, "on_each_pair's_order": {"agree": 3, "disagree": 0}, "mean_difference": 1.35, "mean_absolute_difference_as_percent_of_the_mean_size": 20.6, "mean_absolute_difference_in_changes_between_members_as_percent_of_their_mean_size": 19.1}}}, {"quantity": "the mean static electronic polarisability, in Å³", "methods_and_checks": ["ωB97M-V without its VV10 term, in PySCF, with all electrons in x2c-TZVPPall and diffuse functions. The polarisability is the electronic part alone, from the dipole in small static fields. The check that follows covers only the members that are marked as within it. On 16 measured polarisabilities (of hydrides, halides, three metallocenes and OsO4), ωB97M-V is off by a mean of 0.31 Å³ (3.6%), which passes the limit of 6% that was set beforehand, as do its trends."], "members": [{"member": "MoF", "ωB97M-V": 8.7}, {"member": "MoOF", "ωB97M-V": 7.14}, {"member": "MoO2F", "ωB97M-V": 6.35}]}]}